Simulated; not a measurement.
{"formula": "GeN2", "space_group": "Pa-3", "property": "infrared spectrum", "method": {"name": "r²SCAN, from the harmonic vibrations at Γ and the Born charges", "program": "dft", "known_error": "In our tests of r²SCAN on 200 measured infrared and Raman lines of 41 crystals, half of the frequencies were within 1.6% and nine in ten within 7%, soft ones worst, but no intensity was compared with a measurement."}, "notes": ["By symmetry, the optical modes are Ag + Eg + 3Tg, seen in Raman spectra alone; 5Tu, seen in infrared spectra alone; and 2Au + 2Eu, seen in neither.", "The lines are at their harmonic, transverse frequencies. Stability away from Γ wasn't calculated. Only some are described one by one, mostly the strongest. Intensities are areas, averaged over directions and for a mole of the formula as it's written. A relative one has the largest as 100, and is null where symmetry forbids the line. Only the main shares of the kinetic energy are given. A line with no motion named may still stretch bonds.", "The remaining notes are on the crystal's structure and ground state.", "The gap in r²SCAN is typically 20 to 30% too narrow, by our tests."], "values": {"infrared_active_lines": 5, "strongest_line_cm-1": 450, "its_intensity_km_per_mol": 2384, "total_intensity_km_per_mol": 2457, "highest_polar_longitudinal_frequency_cm-1": 680, "lines": [{"frequency_cm-1": 227, "symmetry": "Tu", "relative_intensity": 0, "raman_active": false, "kinetic_energy": "Ge 94%"}, {"frequency_cm-1": 450, "symmetry": "Tu", "relative_intensity": 100, "raman_active": false, "kinetic_energy": "N 71%, Ge 29%", "motion": "shifts N₂ groups"}, {"frequency_cm-1": 984, "symmetry": "Tg", "relative_intensity": null, "raman_active": true, "kinetic_energy": "N 100%", "motion": "stretches N–N"}], "all_absorbing_lines_cm-1": [227, 309, 450, 537, 651], "their_relative_intensities": [0, 2, 100, 0, 1]}, "structure": {"cell": {"a": 4.678}, "sites": [["Ge", "4a", 0, 0, 0], ["N", "8c", 0.4103, 0.4103, 0.4103]], "relaxed_in": "r²SCAN", "starting_structure": "a calculated one from the Open Quantum Materials Database"}, "ground_state": {"method": "r²SCAN", "program": "dft", "energy_above_hull_meV_per_atom": 325, "magnetic_order": "none"}, "notes_on_the_results": {"notes": ["The Born charges, as means over directions and each element's atoms, are 4.09 for Ge and −2.05 for N. A flat surface's strongest phonon polariton, at which the permittivity is −1, lies at 626 cm⁻¹."]}, "run_times": {"this_property": ["r²SCAN DFPT Γ-point phonons, permittivity and Born charges with their ground state (12 atoms, 5×5×5 k-mesh, 6×6×6 k-mesh for the field's response in a reduced basis): 31 s on 16 vCPUs (AMD EPYC)."]}}